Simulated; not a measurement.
{"formula": "BaCrUO6", "space_group": "C2", "property": "refractive index and optical absorption", "method": {"name": "r²SCAN+U by independent particles, moved to HSE06's gap, without excitons, local fields, phonons or spin–orbit coupling", "program": "dft", "known_error": "We have no test on magnets, and in our tests on 54 other crystals with direct gaps over 1.2 eV, it missed the refractive index measured below the gap by 3% on average."}, "notes": ["The onsets share the error of HSE06's gap. In our tests on 44 magnetic insulators of 3d metals, HSE06 missed the measured gap, mostly an edge of absorption, by 0.7 eV on average, and was usually too wide.", "Coordinates of k are in the reciprocal axes of the conventional cell.", "The remaining notes are on the crystal's structure and ground state.", "r²SCAN+U can choose the wrong magnetic order, or give one to a crystal that really has none."], "caution": "The crystal's structure or ground state is in some doubt; see the notes after the results.", "structure": {"cell": {"a": 5.482, "b": 9.162, "c": 5.719, "beta": 91.41}, "sites": [["Ba", "2a", 0, 0, 0], ["Cr", "2b", 0, 0.6771, 0.5], ["U", "2b", 0, 0.3352, 0.5], ["O", "4c", 0.1191, 0.509, 0.6908], ["O", "4c", 0.1675, 0.8021, 0.6935], ["O", "4c", 0.2004, 0.1876, 0.689]], "relaxed_in": "r²SCAN+U (U = 1 eV on Cr and 1 eV on uranium)", "starting_structure": "a calculated one from the Alexandria database"}, "values": {"refractive_index_at_long_wavelengths": 2.06, "electronic_permittivity": 4.25, "refractive_index_at_589_nm": 2.16, "refractive_index_at_589_nm_by_polarisation": {"at 24° from c": 1.96, "at 25° from a": 2.23, "along b": 2.27}, "birefringence_at_long_wavelengths": 0.251, "birefringence_at_589_nm": 0.316, "abbe_number": null, "onset_of_direct_absorption_at_1_per_μm_eV": 2.6, "onset_above_band_gap_eV": 0.19, "onset_of_direct_absorption_at_10_per_μm_eV": 3.37, "direct_absorption_at_589_nm_per_μm": 0, "efficiency_of_an_ideal_solar_cell_0.5_μm_thick_by_direct_absorption_percent": 8.8}, "ground_state": {"method": "r²SCAN+U", "program": "dft", "energy_above_hull_meV_per_atom": 113, "magnetic_order": "ferromagnetic", "kind_of_order_is_decided_in_this_method": false}, "notes_on_the_results": {"notes": ["Every transition is moved up by 1.55 eV, which makes the least direct gap 2.57 eV, as in HSE06. The band gap in HSE06 is 2.41 eV, and without phonons nothing is absorbed between the two.", "The transition across r²SCAN+U's least direct gap, at the zone-boundary point k = (0, 1, 0), is weak: its Kane energy 2|p|²/m is 0.03 eV, as a mean over polarisations. No transition at that point up to 3.0 eV higher has a mean Kane energy of 1 eV.", "The polarisations' onsets lie close together: their spread, from where one reaches 1 per μm to where all do, is 0.08 eV.", "Up to 10 eV, the mean ε₂, smoothed by 0.1 eV, has peaks of 0.64 at 2.7 eV, 1.7 at 3.5 eV, 4.3 at 7.3 eV and 4.1 at 8.0 eV.", "The mean index rises by 0.1515 from 656 to 486 nm, for an Abbe number of 7.6, which doesn't count, since the crystal absorbs at or near those wavelengths.", "Sunlight (AM1.5G) offers 7.4 mA/cm² above the band gap of 2.41 eV, of which a film 500 nm thick on a mirror, with no reflection at its front, absorbs 4.6 by direct transitions. With only the radiative loss of a perfect absorber with that gap, a film's efficiency would be 8.8%. That is as uncertain as the absorption near the edge.", "The shift exceeds the gap that it corrects, so the strength of the absorption near the edge is uncertain. Where that absorption is strong, the index is uncertain too, even at long wavelengths. In a magnet one shift for all transitions is crude, and those within an ion's own shell, which colour many such crystals, are missing. If p, d or f levels of uranium form a band edge, spin–orbit coupling mixes them, which can brighten a weak or forbidden transition, though not one that parity forbids. r²SCAN+U misplaces the f levels of uranium, so the transitions from or to them are unreliable.", "The remaining notes are on the crystal's structure and ground state.", "The magnetic order is undecided, since the lowest states are too close to rank with confidence.", "In our tests on oxides of tetravalent or pentavalent Cr, so narrow a gap in r²SCAN with a U was typically a quarter of HSE06's. So it may be several times too narrow, though the only one that we could set against measurement was too wide."]}, "run_times": {"this_property": ["HSE06 single point with band energies (9 atoms, 48 k-points, bands at 4 k-points, spin-polarised): 1.7 min on 16 vCPUs (Intel Xeon).", "r²SCAN+U single point with independent-particle optics, 2 runs (9 atoms, 256 k-points, spin-polarised): 61 s (1 k-point for the optics, 35 empty bands) and 6.5 min (53 empty bands, k·p interpolation between the k-points) on 16 vCPUs (Intel Xeon).", "Together these used 2.5 vCPU-hours."]}}